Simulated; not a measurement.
{"formula": "NaTl3Ce2S6", "space_group": "C2/m", "property": "refractive index and optical absorption", "method": {"name": "r²SCAN+rVV10 by independent particles, moved to HSE06's gap, without excitons, local fields, phonons or spin–orbit coupling", "program": "dft", "known_error": "In our tests on 54 crystals with direct gaps over 1.2 eV, it missed the refractive index measured below the gap by 3% on average, while Abbe numbers were about a quarter too high, and absorption near the edge was often only half the measured."}, "notes": ["If p, d or f levels of Tl form a band edge, spin–orbit coupling mixes them, which can brighten a weak or forbidden transition, though not one that parity forbids. r²SCAN+rVV10 misplaces the f levels of Ce, so the transitions from or to them are unreliable.", "The onsets share the error of HSE06's gap. In our three tests on gaps that end in an empty f level, HSE06 without spin–orbit coupling lay 0 to 1.1 eV above the measured optical gap.", "Coordinates of k are in the reciprocal axes of the conventional cell.", "The remaining notes are on the crystal's structure and ground state.", "r²SCAN leaves the 4f electron of trivalent Ce at the Fermi level, which can make an insulator a metal. A partly filled 4f shell has several states in r²SCAN, and a calculation can end in one that is up to 0.1 eV per atom above the lowest.", "Without spin–orbit coupling, a narrow gap in r²SCAN+rVV10 of a compound of Sb, Te, Hg or Tl can be too wide as well as too narrow."], "caution": "Some of these results are doubtful; see the notes after them.", "structure": {"cell": {"a": 7.071, "b": 12.219, "c": 7.695, "beta": 107.37}, "sites": [["Na", "2a", 0, 0, 0], ["Tl", "2d", 0, 0.5, 0.5], ["Tl", "4h", 0, 0.1576, 0.5], ["Ce", "4g", 0, 0.3326, 0], ["S", "4i", 0.2889, 0, 0.8033], ["S", "8j", 0.2485, 0.1793, 0.2096]], "relaxed_in": "r²SCAN+rVV10", "starting_structure": "a calculated one from the Alexandria database"}, "values": {"refractive_index_at_long_wavelengths": 2.76, "electronic_permittivity": 7.61, "refractive_index_at_589_nm": 3.36, "refractive_index_at_589_nm_by_polarisation": {"at 11° from a": 3.33, "along b": 3.37, "at 29° from c": 3.37}, "birefringence_at_long_wavelengths": 0.067, "birefringence_at_589_nm": 0.042, "abbe_number": null, "onset_of_direct_absorption_at_1_per_μm_eV": 1.85, "onset_above_band_gap_eV": 0.34, "onset_of_direct_absorption_at_10_per_μm_eV": 2.26, "direct_absorption_at_589_nm_per_μm": 5.1, "efficiency_of_an_ideal_solar_cell_0.5_μm_thick_by_direct_absorption_percent": 21.5}, "ground_state": {"method": "r²SCAN+rVV10", "program": "dft", "energy_above_hull_meV_per_atom": 12, "magnetic_order": "none"}, "notes_on_the_results": {"notes": ["Every transition is moved up by 0.65 eV, which makes the least direct gap 1.51 eV, as in HSE06. That is also its band gap.", "The transition across r²SCAN+rVV10's least direct gap, at the zone-boundary point k = (0, 0, 0.5), is forbidden or nearly so: its Kane energy 2|p|²/m is under 0.01 eV. No transition at that point up to 3.0 eV higher has a mean Kane energy of 1 eV.", "Direct absorption that is under 1 per μm, but can still matter in a thick piece, begins at the least direct gap of 1.51 eV.", "The polarisations' onsets lie close together: their spread, from where one reaches 1 per μm to where all do, is 0.02 eV.", "Up to 9 eV, the mean ε₂, smoothed by 0.1 eV, has peaks of 7.4 at 2.7 eV and 10 at 5.5 eV.", "Light of 589 nm lies above the direct gap, so the index there is the real part of a complex one, which we haven't tested and which can change fast with the wavelength. The mean index rises by 0.2635 from 656 to 486 nm, for an Abbe number of 9.0, which doesn't count, since the crystal absorbs at or near those wavelengths.", "Sunlight (AM1.5G) offers 28.7 mA/cm² above the band gap of 1.51 eV, of which a film 500 nm thick on a mirror, with no reflection at its front, absorbs 19.4. With only the radiative loss of a perfect absorber with that gap, a film's efficiency would be 21.5%.", "Spin–orbit coupling, which is left out, narrows the least direct gap by 0.11 eV, and may move the onsets by as much.", "The remaining notes are on the crystal's structure and ground state.", "Its Ce comes out tetravalent, with no moment, which is doubtful in a compound without N, O, F or Cl: in our tests Ce was trivalent in all 30 such compounds that had a gap and a measured structure, though most of their formulas ask for that. So the real crystal, if it exists, may have moments on Ce, and then a narrower gap or none, whatever the method's usual error."]}, "run_times": {"this_property": ["HSE06 single point with band energies (12 atoms, 48 k-points, bands at 5 k-points): 93 s on 16 vCPUs (AMD EPYC).", "r²SCAN+rVV10 single point with independent-particle optics (12 atoms, 5×5×5 k-mesh, 136 bands, k·p interpolation between the k-points): 20 s on 16 vCPUs (AMD EPYC).", "r²SCAN+rVV10 single point with independent-particle optics (12 atoms, 5×5×5 k-mesh, 1 k-point for the optics, 43 empty bands): 14 s on 16 vCPUs (AMD EPYC).", "Together these used 34 vCPU-minutes."]}}